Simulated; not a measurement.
{"formula": "CdS", "space_group": "P6_3mc", "property": "point defect", "of": {"defect": "interstitial Cd"}, "method": {"name": "DD-RSH-CAM supercell at one k-point, with the atoms held where r²SCAN+rVV10 left them after a search in PBEsol, and corrected for its size", "program": "VASP 6.6.1, with our DFT code for the band gap and the permittivities, and pydefect 0.10.1 for the correction"}, "notes": ["Charges from +2 to 0 were calculated, in a supercell of 84 atoms whose images lie 11.0 Å apart. There, at one mean-value k-point, away from Γ, VASP relaxed nine defect structures with PBEsol, and then, with r²SCAN+rVV10, the best at each charge that the defect held. A relaxation stops, often at its first step in the second functional, once it is predicted to gain under 4 meV more in the first or 8 meV in the second, and that gain is counted. One that runs out of steps may have up to 50 meV left. The size correction (after Kumagai and Oba) uses a static permittivity of 8.8 to 8.9 by axis.", "Only its likeliest places were calculated, so a lower one may have been missed. Only the nearest neighbours are listed, so longer bonds may be left out.", "The remaining notes are on the crystal's structure and ground state.", "A crystal with this formula and space group has been made, but this one began from another, predicted structure, and needn't have the same arrangement of atoms.", "The gap in r²SCAN+rVV10 is typically 20 to 30% too narrow, by our tests."], "caution": "Some of these results are doubtful; see the notes after them.", "values": {"host_band_gap_eV": 2.75, "stable_charges": null, "transition_levels": [{"charges": "+2/0", "above_valence_band_eV": null, "below_conduction_band_eV": null}]}, "structure": {"cell": {"a": 4.139, "c": 20.245}, "sites": [["Cd", "2a", 0, 0, 0], ["Cd", "2b", "1/3", "2/3", 0.1665], ["Cd", "2b", "1/3", "2/3", 0.8332], ["S", "2a", 0, 0, 0.1252], ["S", "2b", "1/3", "2/3", 0.2917], ["S", "2b", "1/3", "2/3", 0.9584]], "relaxed_in": "r²SCAN+rVV10", "starting_structure": "a calculated one from the Alexandria database"}, "ground_state": {"method": "r²SCAN+rVV10", "program": "our DFT code", "energy_above_hull_meV_per_atom": 0, "magnetic_order": "none"}, "notes_on_the_results": {"notes": ["VASP then ran DD-RSH-CAM on two of the defect's structures and on the perfect cell, with the atoms held. Those are the states that were stable in r²SCAN or might become so, and the hybrid hasn't tested any other charge. The valence-band top is the perfect cell's highest level, moved by r²SCAN's step from its k-point to the true top, and the gap of 2.8 eV is DD-RSH-CAM's by our DFT code. DD-RSH-CAM's share of exact exchange falls from 100% at short range to 18% at long range, which is the inverse of the crystal's electronic permittivity, and is half way between at 0.4 Å.", "As the Fermi level rises through the gap, the defect's charge seems to go from +2 to 0. (+2/0) isn't settled: at a charge of +1, the search for a trapped electron found only one that has at most a quarter of its orbital on any one atom, and whose depth this method can't give. Whatever that state's energy, the charges +2 and 0 cross 2.51 eV above the valence-band top and 0.24 eV below the conduction-band bottom. The charge of 0 may not be stable at all, since the state at a charge of +1 may lie lower. No negative state was found to be stable in the gap.", "Counting from the valence-band top, the study from r²SCAN+rVV10's energies, in HSE06's gap of 2.2 eV, has (+2/0) unsettled at 1.88 eV. Not all of that study's levels are settled.", "At a charge of +2, it has 4 S at 2.54 Å. At a charge of 0, it has 6 S at 2.79 to 3.35 Å and 6 Cd at 2.86 to 3.13 Å.", "No run was made at a negative charge, since the search stops where PBEsol shows no level of the defect's own for more electrons, so such a state isn't ruled out."], "on_the_method": {"known_error": "This sort of defect wasn't checked systematically, but donors' levels deeper than 0.1 eV were 0.4 eV from measured ones on average, and anion vacancies' 0.2 eV."}}, "run_times": {"this_property": ["Our DFT code, r²SCAN DFPT permittivity and Born charges with their ground state (12 atoms, 98 k-points, 200-point k-mesh for the density and further k-points of its own for the field's response): 51 s on 16 vCPUs (AMD EPYC).", "Our DFT code, RPA@r²SCAN dielectric matrix at one q-point with its ground state (12 atoms, 4 k-points, 1,253 empty bands, 150 eV screening cutoff): 26 s on 16 vCPUs (AMD EPYC).", "Our DFT code, DD-RSH-CAM single point (12 atoms, 72 k-points): 78 s on 16 vCPUs (AMD EPYC).", "Our DFT code, r²SCAN single point, 2 runs (12 atoms): 14 s (72 k-points) and 17 s (162 k-points) on 4 vCPUs (Intel Xeon).", "Our DFT code, r²SCAN single point with band energies, 2 runs (12 atoms, 72 k-points): 14 s (bands at 3 k-points) and 25 s (bands at 32 k-points) on 4 vCPUs (Intel Xeon).", "Our DFT code, HSE06 single point (12 atoms, 72 k-points): 48 s on 16 vCPUs (AMD EPYC).", "Our DFT code, r²SCAN single point with band energies (12 atoms, 98 k-points, bands at 4 k-points): 17 s on 4 vCPUs (AMD EPYC).", "Our DFT code, r²SCAN DFPT Γ-point phonons, permittivity and Born charges with their ground state (12 atoms, 98 k-points, 200-point k-mesh for the density and further k-points of its own for the field's response): 59 s on 16 vCPUs (AMD EPYC).", "pydefect, finite-size charge corrections, 14 runs: 2 to 5 s each on 4 vCPUs, summing to 41 s.", "Its runs, timed or not, include those on the perfect crystal, and the semilocal search for the defect's structures."]}}